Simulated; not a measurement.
{"formula": "K3Mo4O13F·3H2O", "space_group": "P-1", "property": "electric field gradients and quadrupole couplings", "method": {"name": "r²SCAN", "program": "dft", "known_error": "In our tests on 74 crystals, 83 quadrupole couplings of various elements lay typically 10% from the measured ones, and within 25% four times in five, though small ones can be far off."}, "notes": ["The gradients are for atoms at rest. Vzz is the tensor's principal value of largest size. A coupling is the size of eQVzz/h, for the isotope's tabulated quadrupole moment Q (Stone, IAEA, INDC(NDS)-0833, 2021). A site's number counts its element's sites in the structure's order.", "Our tests had no ²H. Where water or a CH₃, NH₃ or NH₄ group turns, a measured coupling is an average, and can be far smaller.", "The remaining notes are on the crystal's structure and ground state.", "In a wide-gap oxide of Ti, V, Nb, Ta, Mo or W, the gap in r²SCAN is typically 0 to 15% below the measured edge of absorption, by our tests."], "caution": "Some of these results are doubtful; see the notes after them.", "structure": {"cell": {"a": 8.01, "b": 10.528, "c": 10.369, "alpha": 107.65, "beta": 95.2, "gamma": 106.47}, "sites": [["K", "2i", 0.0849, 0.484, 0.325], ["K", "2i", 0.1764, 0.8693, 0.0498], ["K", "2i", 0.3187, 0.8736, 0.6329], ["Mo", "2i", 0.159, 0.2436, 0.6562], ["Mo", "2i", 0.2732, 0.4767, 0.986], ["Mo", "2i", 0.3984, 0.2084, -0.015], ["Mo", "2i", 0.4153, 0.5654, 0.7066], ["O", "2i", -0.03, 0.7387, 0.4759], ["O", "2i", -0.0156, 0.187, 0.2333], ["O", "2i", 0.0892, 0.4052, 0.0444], ["O", "2i", 0.1955, 0.0865, 0.5877], ["O", "2i", 0.1932, 0.4614, 0.8046], ["O", "2i", 0.2114, 0.1366, 0.0438], ["O", "2i", 0.257, 0.5763, 0.5903], ["O", "2i", 0.2953, 0.2766, 0.8608], ["O", "2i", 0.3182, 0.0904, 0.326], ["O", "2i", 0.3369, 0.6599, 0.0711], ["O", "2i", 0.3796, 0.3651, 0.6427], ["O", "2i", 0.3847, 0.3799, 0.3421], ["O", "2i", 0.3468, 0.7431, 0.3694], ["O", "2i", 0.4281, 0.7357, 0.8494], ["O", "2i", 0.4478, 0.0672, 0.8829], ["O", "2i", 0.453, 0.4388, 0.0937], ["H", "2i", 0.0288, 0.1988, 0.3279], ["H", "2i", 0.078, 0.1695, 0.1839], ["H", "2i", 0.3221, 0.7482, 0.2785], ["H", "2i", 0.2615, 0.0665, 0.398], ["H", "2i", 0.3299, 0.1889, 0.3437], ["H", "2i", 0.4489, 0.7097, 0.367], ["F", "2i", 0.0385, 0.8079, 0.256]], "relaxed_in": "r²SCAN", "starting_structure": "a calculated one from the Materials Project"}, "values": {"sites": {"K1": {"Vzz_1e21_V_per_m2": -1.27, "asymmetry": 0.93, "Vzz_axis": "at 29° to its shortest bond (to O)", "isotope": "39K", "quadrupole_coupling_size_MHz": 1.86, "highest_NQR_line_MHz": 1.05}, "K2": {"Vzz_1e21_V_per_m2": -0.84, "asymmetry": 0.81, "Vzz_axis": "at 61° to its shortest bond (to F)", "isotope": "39K", "quadrupole_coupling_size_MHz": 1.22, "highest_NQR_line_MHz": 0.673}, "K3": {"Vzz_1e21_V_per_m2": 2.03, "asymmetry": 0.95, "Vzz_axis": "at 84° to its shortest bond (to O)", "isotope": "39K", "quadrupole_coupling_size_MHz": 2.96, "highest_NQR_line_MHz": 1.69}, "Mo1": {"Vzz_1e21_V_per_m2": -5.34, "asymmetry": 0.86, "isotope": "95Mo", "quadrupole_coupling_size_MHz": 2.84, "highest_NQR_line_MHz": 0.77}, "Mo2": {"Vzz_1e21_V_per_m2": 9.89, "asymmetry": 0.38, "isotope": "95Mo", "quadrupole_coupling_size_MHz": 5.26, "highest_NQR_line_MHz": 1.54}, "Mo3": {"Vzz_1e21_V_per_m2": 8.77, "asymmetry": 0.72, "isotope": "95Mo", "quadrupole_coupling_size_MHz": 4.67, "highest_NQR_line_MHz": 1.29}, "Mo4": {"Vzz_1e21_V_per_m2": 7.67, "asymmetry": 0.41, "isotope": "95Mo", "quadrupole_coupling_size_MHz": 4.08, "highest_NQR_line_MHz": 1.19}, "O1": {"Vzz_1e21_V_per_m2": 2.98, "asymmetry": 0.5, "isotope": "17O", "quadrupole_coupling_size_MHz": 1.85, "highest_NQR_line_MHz": 0.53}, "O2": {"Vzz_1e21_V_per_m2": -14.8, "asymmetry": 0.79, "isotope": "17O", "quadrupole_coupling_size_MHz": 9.17, "highest_NQR_line_MHz": 2.51}, "O3": {"Vzz_1e21_V_per_m2": 1.41, "asymmetry": 0.61, "isotope": "17O", "quadrupole_coupling_size_MHz": 0.874, "highest_NQR_line_MHz": 0.247}, "O4": {"Vzz_1e21_V_per_m2": 3.79, "asymmetry": 0.3, "isotope": "17O", "quadrupole_coupling_size_MHz": 2.35, "highest_NQR_line_MHz": 0.692}, "O5": {"Vzz_1e21_V_per_m2": 3.17, "asymmetry": 0.75, "isotope": "17O", "quadrupole_coupling_size_MHz": 1.96, "highest_NQR_line_MHz": 0.541}, "O6": {"Vzz_1e21_V_per_m2": -1.94, "asymmetry": 0.87, "isotope": "17O", "quadrupole_coupling_size_MHz": 1.2, "highest_NQR_line_MHz": 0.325}, "O7": {"Vzz_1e21_V_per_m2": 3.16, "asymmetry": 0.09, "isotope": "17O", "quadrupole_coupling_size_MHz": 1.96, "highest_NQR_line_MHz": 0.586}, "O8": {"Vzz_1e21_V_per_m2": 4.73, "asymmetry": 0.9, "isotope": "17O", "quadrupole_coupling_size_MHz": 2.93, "highest_NQR_line_MHz": 0.786}, "O9": {"Vzz_1e21_V_per_m2": -14.9, "asymmetry": 0.81, "isotope": "17O", "quadrupole_coupling_size_MHz": 9.24, "highest_NQR_line_MHz": 2.52}, "O10": {"Vzz_1e21_V_per_m2": 2.13, "asymmetry": 0.29, "isotope": "17O", "quadrupole_coupling_size_MHz": 1.32, "highest_NQR_line_MHz": 0.389}, "O11": {"Vzz_1e21_V_per_m2": -3.59, "asymmetry": 0.88, "isotope": "17O", "quadrupole_coupling_size_MHz": 2.22, "highest_NQR_line_MHz": 0.6}, "O12": {"Vzz_1e21_V_per_m2": 3.15, "asymmetry": 0.23, "isotope": "17O", "quadrupole_coupling_size_MHz": 1.95, "highest_NQR_line_MHz": 0.579}, "O13": {"Vzz_1e21_V_per_m2": -14.1, "asymmetry": 0.85, "isotope": "17O", "quadrupole_coupling_size_MHz": 8.74, "highest_NQR_line_MHz": 2.37}, "O14": {"Vzz_1e21_V_per_m2": 3.68, "asymmetry": 0.98, "isotope": "17O", "quadrupole_coupling_size_MHz": 2.28, "highest_NQR_line_MHz": 0.606}, "O15": {"Vzz_1e21_V_per_m2": 3.24, "asymmetry": 0.5, "isotope": "17O", "quadrupole_coupling_size_MHz": 2.0, "highest_NQR_line_MHz": 0.575}, "O16": {"Vzz_1e21_V_per_m2": 4.82, "asymmetry": 0.46, "isotope": "17O", "quadrupole_coupling_size_MHz": 2.99, "highest_NQR_line_MHz": 0.862}, "H1": {"Vzz_1e21_V_per_m2": 3.94, "asymmetry": 0.12, "isotope": "2H", "quadrupole_coupling_size_MHz": 0.272, "highest_NQR_line_MHz": 0.213}, "H2": {"Vzz_1e21_V_per_m2": 3.76, "asymmetry": 0.14, "isotope": "2H", "quadrupole_coupling_size_MHz": 0.26, "highest_NQR_line_MHz": 0.204}, "H3": {"Vzz_1e21_V_per_m2": 4.2, "asymmetry": 0.09, "isotope": "2H", "quadrupole_coupling_size_MHz": 0.29, "highest_NQR_line_MHz": 0.224}, "H4": {"Vzz_1e21_V_per_m2": 4.09, "asymmetry": 0.12, "isotope": "2H", "quadrupole_coupling_size_MHz": 0.283, "highest_NQR_line_MHz": 0.22}, "H5": {"Vzz_1e21_V_per_m2": 3.9, "asymmetry": 0.12, "isotope": "2H", "quadrupole_coupling_size_MHz": 0.27, "highest_NQR_line_MHz": 0.21}, "H6": {"Vzz_1e21_V_per_m2": 3.61, "asymmetry": 0.12, "isotope": "2H", "quadrupole_coupling_size_MHz": 0.249, "highest_NQR_line_MHz": 0.195}, "F": {"Vzz_1e21_V_per_m2": 9.01, "asymmetry": 0.22}}}, "ground_state": {"method": "r²SCAN", "program": "dft", "energy_above_hull_meV_per_atom": 3, "magnetic_order": "none"}, "notes_on_the_results": {"notes": ["Where the asymmetry is near 1, Vzz's sign and axis say little.", "The remaining notes are on the crystal's structure and ground state.", "The crystal's relaxation moved far from the starting structure."]}, "run_times": {"this_property": ["r²SCAN single point with electric field gradients (60 atoms, 48 k-points): 37 s on 16 vCPUs (AMD EPYC)."]}}